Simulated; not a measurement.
{"formula": "K2WO4", "space_group": "C2/m", "property": "elastic stiffness", "method": {"name": "r²SCAN, from the stresses under strains of about 1% with the atoms relaxed, at 0 K", "program": "dft", "known_error": "In our tests of r²SCAN on semiconductors and insulators without moments, the bulk modulus was typically 6% from the measured one (167 crystals), and the shear modulus 4%, mostly too high (57)."}, "notes": ["The constants are the independent ones, in Voigt's notation, with x along a and y in the plane of a and b.", "The first three moduli are a polycrystal's, as Hill's means of Reuss's and Voigt's bounds, and they give the sound speeds and the Debye temperature. The hydrostatic bulk modulus is a single crystal's, in the limit of zero pressure. The minimum conductivity is Cahill's estimate of what vibrations alone would carry in the same solid fully disordered, at high temperature, and isn't the crystal's.", "An elastically stable crystal can still have unstable vibrations.", "The values leave out spin–orbit coupling.", "The remaining notes are on the crystal's structure and ground state.", "In a wide-gap oxide of Ti, V, Nb, Ta, Mo or W, the gap in r²SCAN is typically 0 to 15% below the measured edge of absorption, by our tests."], "caution": "Some of these results are doubtful; see the notes after them.", "values": {"bulk_modulus_GPa": 32.9, "shear_modulus_GPa": 10.1, "young_modulus_GPa": 27.4, "poisson_ratio": 0.36, "elastically_stable": true, "elastic_constants_GPa": {"C11": 63.0, "C12": 20.4, "C13": 21.4, "C22": 51.2, "C23": 14.4, "C33": 76.4, "C44": 3.7, "C55": 9.3, "C66": 5.6, "C15": 1.1, "C25": 3.1, "C35": 2.7, "C46": 1.0}, "density_g_per_cm3": 4.24, "hydrostatic_bulk_modulus_GPa": 32.1, "bulk_modulus_bounds_GPa": [32.1, 33.7], "shear_modulus_bounds_GPa": [7.5, 12.7], "universal_anisotropy_index": 3.5, "bulk_over_shear_modulus": 3.27, "young_moduli_along_x_y_z_GPa": [51.5, 43.1, 67.5], "linear_compressibilities_along_x_y_z_per_TPa": [8.58, 14.3, 8.28], "longitudinal_sound_speed_km_per_s": 3.31, "transverse_sound_speed_km_per_s": 1.54, "mean_sound_speed_km_per_s": 1.74, "debye_temperature_K": 196, "minimum_lattice_thermal_conductivity_W_per_m_K": 0.51}, "measured": ["Measured: density 4.208 g/cm³ (monoclinic)."], "structure": {"cell": {"a": 12.377, "b": 6.088, "c": 7.536, "beta": 115.78}, "sites": [["K", "4i", 0.0084, 0, 0.2337], ["K", "4i", 0.3448, 0, 0.2528], ["W", "4i", 0.3244, 0, 0.774], ["O", "4i", 0.1674, 0, 0.6158], ["O", "4i", 0.4125, 0, 0.6394], ["O", "8j", 0.1424, 0.2615, 0.0749]], "relaxed_in": "r²SCAN", "starting_structure": "a measured one from the Crystallography Open Database"}, "ground_state": {"method": "r²SCAN", "program": "dft", "energy_above_hull_meV_per_atom": 0, "magnetic_order": "none"}, "notes_on_the_results": {"notes": ["The crystal is so anisotropic that its polycrystal's shear modulus, and what follows from that, is only a rough guide."]}, "run_times": {"this_property": ["r²SCAN relaxation in a fixed cell for the elastic constants, 9 runs (14 atoms, 72 k-points): from 10 s (4 steps) to 19 s (6 steps) on 16 vCPUs (AMD EPYC), summing to 2.0 min."]}}